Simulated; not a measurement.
{"material": "amorphous Si₂N₂O", "defect": "interstitial Cu", "method": "These results are calculated by density functional theory, in the hybrid HSE06 unless a key names another functional. The film is modelled by 6 periodic cells, with no surface, which were chosen from 32 for a low energy, a wide gap and few dangling bonds. First the learned potential PET-MAD-S 1.6 quenched 1 from the melt at about 60 K/ps, with springs to keep hot anions from pairing; learned NEP potentials quenched 5 from the melt at about 4 K/ps and a chosen density, with springs against gas molecules, and the learned PET-MAD-S 1.6 annealed those. r²SCAN then aged each by keeping whichever of over 100 local disturbances lowered it, and r²SCAN+rVV10 relaxed it to zero stress. Plain r²SCAN then relaxed its atoms once more. Each site is a random hollow of a cell. The film only relaxes about the defect, and isn't melted or annealed with it, so an impurity that was there during growth may be bonded otherwise. The search can move the defect by a bond or more, and to another place at each charge. Our plane-wave PAW DFT code relaxed each charge at fixed volume and spin, first in r²SCAN (500 eV) from distorted starts and from the neighbouring charges' structures, and then in HSE06 (450 eV) from the best of those, at the k-point (¼, ¼, ¼), with Γ too for the band edges. Spin–orbit coupling and zero-point motion are left out. Charged cells have Kumagai and Oba's correction, and vertical levels that of Gake et al., both in our own code, with the film's dielectric constants from perturbation theory in r²SCAN, at Γ in one to three of its cells.", "known_error": "In our tests, mostly on vacancies, H and main-group guests in oxides and nitrides, a site's thermodynamic level in HSE06 moved by 0.05 eV in VASP at the same structures (root mean square), by 0.2 in a cell four times as large, and by 0.2 with 60% more starts, which moved a mean of six sites by 0.1. Most hardly moved, and a few by 1 eV or more. Those starts moved HSE06's vertical levels by 0.4 eV, and formation energies in both HSE06 and r²SCAN by 0.2, apart from two sites in Si₃N₄. Where we compared them, HSE06's gaps of such cells lay from about 1.5 eV under measured ones (SiO₂ and AlN) to about 1 over (Nb₂O₅), so whether a level near an edge is in a real film's gap isn't settled.", "check_against_measurements": "We found no measured level of an identified defect in an amorphous nitride. In HSE06, eleven vertical levels in amorphous oxides were 0.9 eV from measured absorption, photoemission and detrapping energies (root mean square), which misses our bar of 0.6, though an absorption also has the attraction that these leave out. The error in a change was 1.2 eV, against 2.1 for predicting none. HSE06's thermodynamic levels in two silicate glasses failed against redox potentials in melts: under 80% of pairs were in order, and changes were worse than predicting none. A melt compensates each charge and these cells don't, and the errors follow the defect's charge, by about 1 eV for each unit.", "definitions": "A level is the Fermi level at which two relaxed charges are equal in energy, whatever barrier lies between them. A vertical level keeps the atoms of its first charge, and has no attraction between electron and hole. Each method's edges are its own highest filled and lowest empty levels of the same cell with nothing added. They can be tail states, and they and the film's own traps can lie on the miscoordinated atoms that a fast quench leaves. U is the level at which a charge gains an electron less that at which it loses one. It is given only at sites where every carrier is on or beside the defect, and the spin on the Cu changes in both steps with no bond between anions made or broken, so its mean needn't be the difference of the mean levels. A carrier counts as spread if under about half of it lies in a sphere of 15 atoms' volume. So small a cell can't hold a shallow, hydrogen-like state. A state with no unpaired electron is spin-restricted. Each method has its own state of each charge, which is the lowest that it found, except that one with a spread carrier has to be 0.7 eV lower to count, and one with a carrier trapped elsewhere 0.5 eV. Charges that weren't tried can be lower, as the film itself can trap further carriers. A bond is any contact within 0.45 Å of the covalent radii's sum that no third atom bridges at over 80°. Formation energies have the Fermi level at the method's own valence edge, and exchange atoms with fcc Cu. They leave out what the glass itself gained, where undoing the defect shows a gain. If the Cu held all the change, its formal valence would be the charge. An atom's spin or share is that in its Voronoi cell.", "charges_tried": ["+2", "+1", "0", "−1"], "charges_left_out_as_too_large_for_the_cell": ["+3"], "site": "2 of 6", "place_angstrom": [3.12, 5.5, 5.0], "the_host_cells_atoms_by_number_of_bonds_in_r2scan": {"N": {"3": 44}, "O": {"2": 21, "3": 1}, "Si": {"4": 43, "5": 1}}, "structure_before_relaxing_made_from_the_r2scan_host": {"lattice_angstrom": [[11.263, -0.016, 0.034], [-0.017, 10.903, 0.056], [0.034, 0.056, 10.665]], "positions_angstrom": {"N1": [6.02, 0.72, 3.54], "N2": [8.65, 7.94, 7.77], "N3": [4.71, 7.51, 4.01], "N4": [7.74, 3.04, 8.18], "N5": [6.32, 3.41, 5.76], "N6": [2.37, 7.29, 5.45], "N7": [6.5, 10.7, 0.97], "N8": [9.62, 5.68, 1.91], "N9": [10.69, 3.6, 8.2], "N10": [6.73, 6.62, 5.93], "N11": [1.25, 10.53, 1.09], "N12": [2.36, 8.03, 0.31], "N13": [1.79, 3.39, 8.07], "N14": [4.74, 6.95, 9.86], "N15": [2.64, 7.97, 8.29], "N16": [6.69, 5.69, 8.48], "N17": [4.61, 8.49, 6.54], "N18": [7.08, 6.24, 0.83], "N19": [3.99, 10.61, 2.2], "N20": [11.16, 1.14, 9.6], "N21": [6.16, 3.87, 10.51], "N22": [10.05, 3.63, 3.53], "N23": [0.13, 8.1, 6.72], "N24": [7.45, 0.67, 6.04], "N25": [9.88, 1.01, 4.5], "N26": [3.45, 3.3, 0.99], "N27": [0.91, 2.76, 0.24], "N28": [10.05, 10.53, 7.37], "N29": [9.3, 9.41, 5.38], "N30": [0.41, 9.38, 9.29], "N31": [7.08, 8.58, 10.02], "N32": [9.05, 10.04, 9.87], "N33": [0.37, 3.45, 5.36], "N34": [3.88, 5.75, 7.33], "N35": [4.93, 4.99, 4.56], "N36": [2.87, 6.47, 2.73], "N37": [0.07, 6.18, 4.13], "N38": [4.34, 9.75, 10.13], "N39": [4.14, 2.52, 3.79], "N40": [4.3, 4.11, 8.98], "N41": [4.5, 10.82, 5.25], "N42": [9.05, 2.83, 6.14], "N43": [6.81, 9.15, 4.66], "N44": [0.33, 7.7, 1.61], "O45": [0.87, 5.58, 6.73], "O46": [2.13, 9.99, 6.81], "O47": [8.67, 4.71, 10.08], "O48": [5.34, 8.25, 1.4], "O49": [2.15, 9.01, 3.32], "O50": [10.62, 1.09, 1.84], "O51": [9.45, 7.24, 10.31], "O52": [1.65, 5.37, 0.57], "O53": [4.24, 11.06, 7.78], "O54": [6.55, 0.19, 8.98], "O55": [9.15, 7.69, 3.39], "O56": [7.66, 3.94, 2.01], "O57": [3.64, 3.22, 6.32], "O58": [5.13, 4.85, 2.14], "O59": [8.9, 5.35, 7.1], "O60": [8.79, 10.11, 2.89], "O61": [8.21, 1.54, 2.19], "O62": [2.38, 0.68, 3.57], "O63": [4.5, 1.57, 9.88], "O64": [5.68, 2.27, 1.63], "O65": [7.86, 5.13, 4.17], "O66": [1.39, 3.97, 2.74], "Si67": [9.17, 3.78, 7.54], "Si68": [4.98, 9.83, 1.1], "Si69": [5.76, 7.96, 5.31], "Si70": [3.78, 10.08, 6.59], "Si71": [7.27, 4.25, 9.29], "Si72": [7.35, 10.28, 10.2], "Si73": [10.47, 6.95, 2.75], "Si74": [2.31, 10.43, 2.49], "Si75": [4.16, 0.69, 3.67], "Si76": [7.44, 2.35, 6.53], "Si77": [3.55, 8.22, 9.74], "Si78": [7.74, 6.49, 7.34], "Si79": [1.84, 6.79, 1.35], "Si80": [8.65, 8.37, 9.45], "Si81": [8.77, 5.95, 0.44], "Si82": [2.97, 7.76, 3.92], "Si83": [6.52, 4.7, 1.21], "Si84": [4.6, 3.12, 10.29], "Si85": [6.26, 10.78, 5.0], "Si86": [4.7, 3.4, 5.12], "Si87": [1.82, 3.86, 1.15], "Si88": [3.39, 7.29, 6.86], "Si89": [8.44, 8.99, 4.02], "Si90": [8.8, 4.58, 2.96], "Si91": [10.44, 10.63, 9.03], "Si92": [3.3, 4.08, 7.65], "Si93": [0.54, 2.77, 9.19], "Si94": [6.69, 1.04, 2.08], "Si95": [9.17, 0.13, 5.87], "Si96": [4.92, 0.19, 9.16], "Si97": [4.42, 5.98, 3.3], "Si98": [4.96, 5.7, 8.7], "Si99": [6.57, 5.06, 5.15], "Si100": [0.39, 1.11, 0.57], "Si101": [9.43, 0.71, 2.86], "Si102": [6.05, 7.44, 0.16], "Si103": [0.29, 4.42, 3.88], "Si104": [0.62, 4.0, 6.96], "Si105": [0.92, 8.96, 0.34], "Si106": [0.73, 6.83, 5.68], "Si107": [1.29, 8.92, 7.8], "Si108": [9.85, 8.82, 6.84], "Si109": [4.48, 3.11, 2.29], "Si110": [10.15, 2.64, 4.91], "Cu111": [3.12, 5.5, 5.0]}}, "gap_in_hse06_ev": 4.63, "gap_in_r2scan_ev": 3.67, "levels": [{"charges": "+2/+1", "above_valence_edge_in_hse06_ev": -0.14, "below_conduction_edge_in_hse06_ev": 4.77, "above_valence_edge_in_r2scan_ev": -0.6, "notes_on_hse06": ["Here it lies below the valence edge, so charge +2 is at best metastable.", "Here a carrier lies mainly on the film's atoms beyond the defect's first neighbours at charge +2, in a trap that the film has anyway or that the defect made."]}, {"charges": "+1/0", "above_valence_edge_in_hse06_ev": 3.03, "below_conduction_edge_in_hse06_ev": 1.6, "above_valence_edge_in_r2scan_ev": 2.09}, {"charges": "0/−1", "above_valence_edge_in_hse06_ev": 2.6, "below_conduction_edge_in_hse06_ev": 2.02, "above_valence_edge_in_r2scan_ev": 1.9}, {"charges": "+1/−1", "above_valence_edge_in_hse06_ev": 2.82, "below_conduction_edge_in_hse06_ev": 1.81, "above_valence_edge_in_r2scan_ev": 2.0}], "vertical_levels": [{"from_charge": "+1", "to_charge": "0", "above_valence_edge_in_hse06_ev": 4.29, "below_conduction_edge_in_hse06_ev": 0.34}, {"from_charge": "0", "to_charge": "+1", "above_valence_edge_in_hse06_ev": 1.69, "below_conduction_edge_in_hse06_ev": 2.94}, {"from_charge": "0", "to_charge": "−1", "above_valence_edge_in_hse06_ev": 4.39, "below_conduction_edge_in_hse06_ev": 0.23}, {"from_charge": "−1", "to_charge": "0", "above_valence_edge_in_hse06_ev": 1.58, "below_conduction_edge_in_hse06_ev": 3.04}], "u_by_charge_in_hse06_ev": {"0": -0.43}, "states_in_hse06": [{"charge": "+2", "unpaired_electrons": 1, "carriers": "some trapped elsewhere in the film", "formation_energy_in_r2scan_ev": 1.99, "correction_included_in_hse06_ev": 1.34, "bonds_of_the_added_Cu": "N at 2.05, N at 2.08, N at 2.33, O at 2.35 Å", "atoms_with_most_spin": [{"atom": "N1", "spin": 0.73, "from_the_added_atom_angstrom": 5.8, "bonds": "Si at 1.71, Si at 1.72, Si at 1.95 Å"}], "unpaired_electrons_tried_in_either_method": [1], "starts": {"HSE06": 2, "r²SCAN": 15}, "largest_force_ev_per_angstrom": 0.046, "relaxed_positions_of_atoms_that_moved_over_0.15_angstrom": {"Cu111": [2.99, 5.27, 5.25]}}, {"charge": "+1", "unpaired_electrons": 0, "carriers": "on or beside the defect", "lowest_of_the_charges_tried_at_fermi_levels": "below 2.82 eV", "formation_energy_in_r2scan_ev": 1.39, "correction_included_in_hse06_ev": 0.45, "bonds_of_the_added_Cu": "N at 2.05, N at 2.08, N at 2.32, O at 2.34 Å", "other_minima": [{"uncorrected_energy_over_this_in_hse06_ev": 0.36, "unpaired_electrons": 0}], "unpaired_electrons_tried_in_either_method": [0, 2], "starts": {"HSE06": 3, "r²SCAN": 13}, "largest_force_ev_per_angstrom": 0.02, "relaxed_positions_of_atoms_that_moved_over_0.15_angstrom": {"Cu111": [3.01, 5.28, 5.26]}}, {"charge": "0", "unpaired_electrons": 1, "carriers": "on or beside the defect", "formation_energy_in_r2scan_ev": 3.49, "bonds_of_the_added_Cu": "N at 2.22, N at 2.25, Si at 2.50, Si at 2.56 Å", "atoms_with_most_spin": [{"atom": "Cu111", "spin": 0.36}, {"atom": "Si103", "spin": 0.18, "from_the_added_atom_angstrom": 2.5, "bonds": "O at 1.67, N at 1.80, N at 1.82, N at 1.88, Cu at 2.50 Å"}], "other_minima": [{"uncorrected_energy_over_this_in_hse06_ev": 0.07, "unpaired_electrons": 1}], "unpaired_electrons_tried_in_either_method": [1], "starts": {"HSE06": 2, "r²SCAN": 14}, "largest_force_ev_per_angstrom": 0.025, "relaxed_positions_of_atoms_that_moved_over_0.15_angstrom": {"O45": [0.73, 5.63, 6.78], "Si103": [0.46, 4.45, 3.99], "Cu111": [2.68, 5.11, 4.92]}}, {"charge": "−1", "unpaired_electrons": 0, "carriers": "on or beside the defect", "lowest_of_the_charges_tried_at_fermi_levels": "above 2.82 eV", "formation_energy_in_r2scan_ev": 5.39, "correction_included_in_hse06_ev": 0.08, "bonds_of_the_added_Cu": "N at 1.97, Si at 2.10, N at 2.12 Å", "unpaired_electrons_tried_in_either_method": [0], "starts": {"HSE06": 2, "r²SCAN": 19}, "largest_force_ev_per_angstrom": 0.043, "relaxed_positions_of_atoms_that_moved_over_0.15_angstrom": {"N27": [0.97, 2.69, 0.05], "N33": [0.43, 3.02, 5.41], "N37": [-0.11, 6.94, 4.2], "O45": [0.71, 5.53, 6.52], "O52": [1.57, 5.25, 0.81], "O55": [8.87, 7.76, 3.12], "O65": [7.99, 5.08, 4.24], "O66": [1.37, 2.99, 2.51], "Si73": [10.38, 7.12, 2.77], "Si87": [1.84, 3.66, 1.1], "Si90": [8.95, 4.57, 3.01], "Si103": [0.67, 3.79, 3.8], "Si106": [0.62, 6.97, 5.68], "Cu111": [1.55, 5.7, 3.78]}}]}